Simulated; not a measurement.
{"formula": "CsLiTlSb", "space_group": "R3m", "property": "effective masses", "method": {"name": "r²SCAN+rVV10 without spin–orbit coupling or phonons, as the bare bands' conductivity masses, averaged over each edge's carriers at 300 K", "program": "The DFT code and BoltzTraP2 26.3.1", "known_error": "Without spin–orbit coupling, masses in compounds of Tl, Pb, Bi, Po or At can be far off, and in our tests on two lead chalcogenides were about four times the measured ones or more."}, "notes": ["A carrier's mass is the harmonic mean over directions.", "The distance to the next band is the least at one k-point, among the states within 0.1 eV of the edge.", "Spin–orbit coupling on its heavy atoms can change the masses markedly.", "Coordinates of k are in the reciprocal axes of the conventional cell.", "The remaining notes are on the crystal's structure and ground state.", "Without spin–orbit coupling, a narrow gap in r²SCAN+rVV10 of a compound of Sb, Te, Hg or Tl can be too wide as well as too narrow.", "With spin–orbit coupling a gap in r²SCAN+rVV10 is usually too narrow, so it needn't be nearer the real one than the gap without."], "structure": {"cell": {"a": 4.787, "c": 21.315}, "sites": [["Cs", "3a", 0, 0, 0], ["Li", "3a", 0, 0, 0.1969], ["Tl", "3a", 0, 0, 0.79], ["Sb", "3a", 0, 0, 0.5346]], "relaxed_in": "r²SCAN+rVV10", "starting_structure": "a calculated one from the Alexandria database"}, "values": {"electron_mass_mₑ": 0.34, "electron_masses_by_direction_mₑ": {"in the ab plane": 0.3, "along c": 0.46}, "electron_density_of_states_mass_mₑ": 1.1, "effective_density_of_conduction_states_at_300_K_per_cm3": 3.1e+19, "conduction_bottom_at": "near k = (0, 0.27, 0.4)", "distance_to_the_next_conduction_band_eV": 1.31, "hole_mass_mₑ": 0.47, "hole_masses_by_direction_mₑ": {"in the ab plane": 0.74, "along c": 0.27}, "hole_density_of_states_mass_mₑ": 1.4, "effective_density_of_valence_states_at_300_K_per_cm3": 4.1e+19, "valence_top_at": "near k = (0.04, 0.07, 1.5)", "distance_to_the_next_valence_band_eV": 0.49}, "ground_state": {"method": "r²SCAN+rVV10", "program": "dft", "energy_above_hull_meV_per_atom": 15, "magnetic_order": "none"}, "run_times": {"this_property": ["r²SCAN+rVV10 single point with band energies, 5 runs (4 atoms, 196 k-points): from 8 s (bands at 2 k-points) to 34 s (bands at 256 k-points) on 4 vCPUs (Intel Xeon), summing to 94 s.", "r²SCAN+rVV10 single point with band energies, 2 runs (4 atoms, 196 k-points, bands at 320 k-points): 8 s each on 16 vCPUs (Intel Xeon).", "BoltzTraP2, band interpolation and Boltzmann transport (4 atoms, 2 bands, 764 irreducible k-points): 20 s on 4 vCPUs (AMD EPYC).", "Together these used 12 vCPU-minutes."]}}